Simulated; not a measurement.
{"formula": "MgPt9Al2", "space_group": "P4/mmm", "property": "relaxed structure and formation energy", "method": {"name": "r²SCAN", "program": "our DFT code", "known_error": "On alloys and other crystals with few anions or none in our tests, it missed measured formation enthalpies by 0.05 eV per atom and volumes by 1.5% on average. Its competing phases and elements may have used any of our builds. Put on one zero, their energies agreed within 0.13 meV per atom in nine of ten, but about one magnetic run in fifty ended in another state."}, "notes": ["A learned potential took the relaxation's first steps, and DFT finished it. No distortion of lower symmetry was looked for, except any that an order of spins or orbitals brings, so the crystal may be unstable against one.", "The values with spin–orbit coupling rest on a further run, with no atom moved. All the others leave it out. In our tests on six compounds, our DFT code and VASP differed by 0.01 eV per atom on average in the coupling's effect on the formation energy.", "The hull is built from a list of measured and predicted phases of these elements, in the same method. Most of those were relaxed by a learned potential and then loosely by DFT, which in a few left the potential's cell as it was.", "In our tests the cohesive energies of 22 transition metals missed by 0.4 eV per atom on average, and a compound carries its elements' errors in proportion.", "The states at the Fermi level are averaged over about 0.1 eV.", "A label such as Pt1 counts that element's sites, in the structure's order.", "The formation energy is relative to hcp Mg, fcc Pt and fcc Al.", "Our list of phases has no other structure of this formula, so none was compared."], "values": {"formation_energy_eV_per_atom": -0.687, "energy_above_hull_meV_per_atom": 12, "cohesive_energy_eV_per_atom": 5.69, "band_gap_eV": 0.0, "states_at_fermi_level_per_eV_per_atom": 0.73, "unenhanced_sommerfeld_coefficient_mJ_per_K2_per_mol_of_atoms": 1.72, "density_g_per_cm3": 17.08, "volume_Å3_per_atom": 14.86, "magnetic_order": "none", "formation_energy_with_spin_orbit_eV_per_atom": -0.658, "band_gap_with_spin_orbit_eV": 0.0, "states_at_fermi_level_with_spin_orbit_per_eV_per_atom": 0.75, "dimensions_of_bonding": 3, "is_polar": false, "nearest_neighbours_Å": {"Pt–Al": 2.72, "Pt–Pt": 2.74, "Mg–Pt": 2.76}, "neighbours": {"Mg": "12 Pt (4 at 2.76 and 8 at 2.79 Å) [cuboctahedron]", "Pt1": "4 Mg at 2.76 Å and 8 Pt at 2.79 Å [cuboctahedron]", "Pt2": "8 Pt (4 at 2.74 and 4 at 2.76 Å) and 4 Al at 2.76 Å [cuboctahedron]", "Pt3": "8 Pt at 2.74 Å and 4 Al at 2.76 Å [cuboctahedron]", "Pt4": "2 Al at 2.72 Å, 8 Pt (2 at 2.74, 4 at 2.76 and 2 at 2.79 Å) and 2 Mg at 2.79 Å [cuboctahedron]", "Al": "12 Pt (4 at 2.72 and 8 at 2.76 Å) [cuboctahedron]"}, "shortest_distances_of_other_pairs_Å": {"Mg–Al": 3.89, "Mg–Mg": 3.9, "Al–Al": 3.9}, "lowest_mixture_of_other_formulas": [{"formula": "Pt3Al", "space_group": "P4/mbm", "share_of_atoms": 0.667, "formation_energy_eV_per_atom": -0.736, "structure_is_from": "the Materials Project"}, {"formula": "MgPt3", "space_group": "Pm-3m", "share_of_atoms": 0.333, "formation_energy_eV_per_atom": -0.625, "structure_is_from": "the Materials Project"}], "energy_above_that_mixture_meV_per_atom": 12}, "structure": {"cell": {"a": 3.905, "c": 11.694}, "sites": [["Mg", "1a", 0, 0, 0], ["Pt", "1c", 0.5, 0.5, 0], ["Pt", "2e", 0, 0.5, 0.5], ["Pt", "2h", 0.5, 0.5, 0.3354], ["Pt", "4i", 0, 0.5, 0.1708], ["Al", "2g", 0, 0, 0.3329]], "relaxed_in": "r²SCAN", "before_relaxation": {"source": "a calculated one from the Alexandria database", "space_group": "P4/mmm", "cell": {"a": 3.936, "c": 11.79}, "sites": [["Mg", "1a", 0, 0, 0], ["Pt", "1c", 0.5, 0.5, 0], ["Pt", "2e", 0, 0.5, 0.5], ["Pt", "2h", 0.5, 0.5, 0.3353], ["Pt", "4i", 0, 0.5, 0.1707], ["Al", "2g", 0, 0, 0.3326]]}}, "notes_on_the_results": {"notes": ["The relaxed crystal is itself among the listed phases, one from Alexandria.", "No lower state came from starting with parallel spins."]}, "run_times": {"relaxation_and_ground_state": ["The learned potential PET-MAD, first guess at the structure, which DFT may not use (12 atoms): 12 s on 4 vCPUs (Intel Xeon).", "Our DFT code, r²SCAN single point, 5 runs (12 atoms): from 9 s (243 k-points, light settings) to 20 s (486 k-points) on 4 vCPUs (AMD EPYC), summing to 73 s.", "Our DFT code, r²SCAN relaxation (12 atoms, 196 k-points, 5 steps): 8 s on 16 vCPUs (AMD EPYC).", "Our DFT code, r²SCAN single point with band energies (12 atoms, 256 k-points, bands at 126 k-points): 11 s on 16 vCPUs (AMD EPYC).", "Our DFT code, r²SCAN single point with density of states (12 atoms, 128 k-points, 1,024-point k-mesh for the density of states): 23 s on 4 vCPUs (AMD EPYC).", "Our DFT code, r²SCAN+SOC single point with density of states (12 atoms, 128 k-points, 1,024-point k-mesh for the density of states): 28 s on 16 vCPUs (AMD EPYC).", "Together these used 20 vCPU-minutes."]}}